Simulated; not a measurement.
{"material": "PdSb on 6H-SiC(000-1)", "family": "contacts to silicon carbide", "design": {"semiconductor": "6H-SiC", "face": "(000-1)", "contact": "PdSb"}, "name": "PdSb on 6H-SiC(000-1)", "semiconductor": "6H-SiC", "semiconductor_face": "(000-1)", "contact": "PdSb", "contact_structure": "relaxed from COD 1538673", "contact_space_group": "P6_3/mmc", "spin": "none, so any magnetic order is left out", "terminating_element": null, "segregated_element": null, "method": "Periodic cells of alternating semiconductor and contact, each with two interfaces and its own orientation of the contact, which takes the strain. The learned potential PET-MAD chose each cell's endings and arrangement. Our DFT code then relaxed all but the semiconductor's middle in r²SCAN (PAW, 480 eV). A barrier joins r²SCAN's Fermi level to the bulk's HSE06 band edges through the electrostatic potential in that middle, with spin–orbit coupling in the valence edge. It is the named face's, and the interface energy is the mean of that face's and the opposite one's. The interface energy is against the bulk semiconductor and the strained contact, whose strain energy is the learned potential's, at the chemical potentials given, which are in the middle of any range that is left free, and against the pure element for any added atoms. That with no reservoir has each cell at the potentials that favour it least, of those that the two crystals allow. A relaxation has settled once its forces are under 0.12 eV/Å and the next step promises under 0.03 eV, or once they are under 0.35 eV/Å and two steps have gained under 0.03 eV.", "check_against_measurements": {"summary": "This method failed its comparison with measurements on such contacts. Against 8 published barriers of cleanly laid or reacted contacts on bare 6H-SiC, it was 0.39 eV off (root mean square), and 0.18 eV too high on average. Seven more, on oxygen-covered 3C-SiC, were 0.71 eV too low. Over all 15, the difference between two contacts was 0.51 eV off, which is worse than the 0.41 eV of predicting none, and had the right sign in only 12 of 23 pairs that differ by 0.2 eV or more. Most compounds, and interface energies, are unchecked. The calculated gaps are 0.11 to 0.14 eV under the measured ones in Hara's thesis (Kyoto University). So these values are this method's, and aren't known to be a real contact's.", "properties": {}}, "notes": ["with one cell, the barrier is that of the arrangement found, and another search could give a different one", "on this polar face the barrier is rough, as the potential's slope in the semiconductor's middle is followed in a straight line to the face", "every interface is clean and at 0 K; the search lets the outer 3 to 4 Å of each crystal mix, which for a reactive metal can take up most or all of the contact, as that may be only 11 Å thick", "the search is short and can miss the lowest arrangement, and the barriers have no image lowering or band bending", "the k-mesh is shifted to leave out the zone's centre, so states at a band's very edge aren't sampled; a negative barrier means that the Fermi level lies in the band, and its size is rough", "VASP supplied the band edges' small steps from the k-mesh to the true extrema, and the spin–orbit shift", "the search could add or remove outer atoms, so the element that meets the contact needn't be the one that usually ends this face"], "electron_barrier_eV": 1.0, "hole_barrier_eV": 1.91, "hse06_band_gap_eV": 2.91, "interface_energy_J_per_m2": 1.34, "interface_energy_with_no_reservoir_J_per_m2": 1.87, "values_are": "means over the cells", "cells_without_a_result": 0, "barrier_standard_error_eV": 0.27, "barrier_standard_error_is": "from the 0.27 eV by which such a contact's cells usually scatter", "chemical_potentials_against_the_elements_eV": {"Si": -0.36, "C": -0.36, "Pd": -0.44, "Sb": -0.44}, "cells": [{"contact_face": "(0001)", "contact_strains_percent": [-0.9, -0.9], "area_angstrom2": 57.4, "formula": "C56Pd19Sb16Si63", "electron_barrier_eV": 1.0, "hole_barrier_eV": 1.91, "interface_energy_J_per_m2": 1.34, "rough_electron_barrier_at_the_opposite_face_eV": 1.13, "k_mesh": [4, 4, 1], "largest_force_eV_per_angstrom": 0.099, "relaxation_settled": true, "thickest_mixed_layer_angstrom": 0.0, "contact_atoms": 35, "contact_atoms_over_3.6_angstrom_from_the_semiconductors": 20, "structure_from_the_learned_potential": {"lattice_angstrom": [[6.153, 5.329, 0.0], [-7.692, 2.664, 0.0], [-0.833, -2.353, 34.835]], "species": ["Pd", "Pd", "Pd", "Pd", "Sb", "Sb", "Sb", "Pd", "Pd", "Pd", "Sb", "Si", "Si", "Si", "Si", "Si", "Si", "Si", "C", "C", "C", "C", "C", "C", "C", "Si", "Si", "Si", "Si", "Si", "Si", "Si", "C", "C", "C", "C", "C", "C", "C", "Si", "Si", "Si", "Si", "Si", "Si", "Si", "C", "C", "C", "C", "C", "C", "C", "Si", "Si", "Si", "Si", "Si", "Si", "Si", "C", "C", "C", "C", "C", "C", "C", "Si", "Si", "Si", "Si", "Si", "Si", "Si", "C", "C", "C", "C", "C", "C", "C", "Si", "Si", "Si", "Si", "Si", "Si", "Si", "C", "C", "C", "C", "C", "C", "C", "Si", "Si", "Si", "Si", "Si", "Si", "Si", "C", "C", "C", "C", "C", "C", "C", "Si", "Si", "Si", "Si", "Si", "Si", "Si", "C", "C", "C", "C", "C", "C", "C", "Si", "Si", "Si", "Si", "Si", "Si", "Si", "Pd", "Pd", "Pd", "Pd", "Sb", "Sb", "Sb", "Sb", "Pd", "Pd", "Pd", "Pd", "Sb", "Sb", "Sb", "Sb", "Pd", "Pd", "Pd", "Pd", "Sb", "Sb", "Sb", "Sb"], "cartesian_positions_angstrom": [[-2.097, 5.994, -15.16], [-5.38, 3.162, -15.089], [-1.456, 1.931, -14.936], [3.179, 4.935, -14.487], [0.423, 1.67, -13.013], [-3.416, 2.191, -13.017], [1.107, 4.595, -12.916], [-1.581, 4.285, -12.86], [-0.073, 7.082, -12.833], [-4.562, 4.64, -12.834], [-2.753, 6.682, -12.761], [-4.61, 4.461, -10.458], [-1.542, 4.42, -10.461], [-0.003, 7.097, -10.452], [0.022, 1.777, -10.385], [-3.097, 1.792, -10.374], [1.534, 4.454, -10.359], [4.623, 4.432, -10.267], [-1.539, 0.903, -9.797], [-6.14, 3.549, -9.785], [-3.083, 3.563, -9.772], [-0.004, 3.547, -9.769], [1.534, 6.226, -9.76], [-1.522, 6.196, -9.751], [3.067, 3.561, -9.754], [-6.147, 3.552, -7.883], [-3.08, 3.56, -7.876], [-0.003, 3.553, -7.868], [1.536, 6.225, -7.863], [-1.529, 6.208, -7.861], [-1.538, 0.897, -7.862], [3.071, 3.55, -7.853], [-1.536, 7.995, -7.264], [3.078, 5.333, -7.256], [-1.542, 2.67, -7.256], [1.534, 2.661, -7.253], [-4.614, 2.669, -7.252], [0.006, 5.326, -7.246], [-3.076, 5.331, -7.25], [-4.614, 2.667, -5.35], [-3.076, 5.33, -5.348], [-1.539, 2.666, -5.35], [0.003, 5.328, -5.346], [0.002, 0.001, -5.354], [1.537, 2.663, -5.35], [3.079, 5.331, -5.349], [-6.153, 3.552, -4.724], [3.076, 3.553, -4.724], [-3.076, 3.553, -4.723], [-1.537, 6.218, -4.725], [-1.536, 0.889, -4.725], [0.0, 3.552, -4.723], [1.54, 6.218, -4.723], [-6.153, 3.553, -2.831], [3.077, 3.553, -2.831], [-3.077, 3.553, -2.831], [-1.538, 6.217, -2.831], [-1.538, 0.888, -2.831], [0.0, 3.553, -2.831], [1.538, 6.217, -2.831], [0.0, 1.776, -2.204], [1.538, 4.441, -2.204], [-4.615, 4.441, -2.204], [4.615, 4.441, -2.204], [-3.077, 1.776, -2.204], [-1.538, 4.441, -2.204], [0.0, 7.105, -2.204], [0.0, 1.776, -0.317], [1.538, 4.441, -0.317], [-4.615, 4.441, -0.317], [4.615, 4.441, -0.317], [-3.077, 1.776, -0.317], [-1.538, 4.441, -0.317], [0.0, 7.105, -0.317], [-4.615, 2.664, 0.307], [-3.077, 5.329, 0.307], [-1.538, 2.664, 0.307], [0.0, 5.329, 0.307], [0.0, 0.0, 0.307], [1.538, 2.664, 0.307], [3.077, 5.329, 0.307], [-4.615, 2.664, 2.2], [-3.077, 5.329, 2.2], [-1.538, 2.664, 2.2], [0.0, 5.329, 2.2], [0.0, 0.0, 2.2], [1.538, 2.664, 2.2], [3.077, 5.329, 2.2], [0.0, 1.776, 2.831], [1.538, 4.441, 2.831], [-4.615, 4.441, 2.831], [4.615, 4.441, 2.831], [-3.077, 1.776, 2.831], [-1.538, 4.441, 2.831], [0.0, 7.105, 2.831], [0.006, 1.768, 4.716], [1.538, 4.439, 4.699], [-4.613, 4.428, 4.721], [4.617, 4.448, 4.716], [-3.069, 1.781, 4.721], [-1.548, 4.442, 4.722], [-0.009, 7.101, 4.716], [-6.149, 3.537, 5.374], [3.082, 3.547, 5.309], [-3.077, 3.55, 5.394], [-1.552, 6.218, 5.376], [-1.53, 0.897, 5.375], [-0.006, 3.547, 5.31], [1.538, 6.221, 5.309], [1.536, 6.216, 7.17], [3.079, 3.55, 7.17], [-0.002, 3.547, 7.171], [-1.539, 0.909, 7.276], [-6.133, 3.538, 7.276], [-1.558, 6.202, 7.278], [-3.078, 3.548, 7.31], [3.067, 5.317, 7.78], [0.013, 5.322, 7.781], [1.535, 2.674, 7.781], [-0.0, -0.002, 7.912], [-3.113, 5.338, 7.935], [-4.61, 2.622, 7.935], [-1.509, 2.686, 7.936], [2.732, 5.325, 9.621], [1.715, 2.959, 9.62], [0.172, 5.028, 9.621], [-7.692, 2.674, 9.768], [-3.597, 5.372, 9.806], [-1.233, 3.089, 9.809], [-4.405, 2.181, 9.809], [4.394, 4.704, 11.142], [-0.135, 6.772, 11.142], [0.36, 1.843, 11.156], [-3.079, 3.542, 11.234], [1.524, 4.394, 12.648], [-1.714, 1.67, 12.865], [-5.376, 3.288, 12.871], [-2.156, 5.648, 12.853], [3.798, 4.7, 14.091], [0.658, 2.302, 14.138], [0.125, 6.221, 14.081], [-3.068, 3.552, 14.223], [2.996, 2.633, 15.651], [-0.749, 3.998, 15.669], [-0.013, 0.006, 15.518], [-3.816, 1.27, 15.549], [0.765, 2.14, 17.165], [-3.131, 3.44, 16.985], [3.817, 4.936, 17.011], [0.013, 6.278, 16.944], [-5.366, 3.092, 18.613], [-1.528, 1.743, 18.51], [-2.314, 5.82, 18.358], [1.542, 4.411, 18.427]]}, "structure_relaxed_in_r2scan": {"lattice_angstrom": [[6.153, 5.329, 0.0], [-7.692, 2.664, 0.0], [-0.811, -2.428, 34.813]], "species": ["Pd", "Pd", "Pd", "Pd", "Sb", "Sb", "Sb", "Pd", "Pd", "Pd", "Sb", "Si", "Si", "Si", "Si", "Si", "Si", "Si", "C", "C", "C", "C", "C", "C", "C", "Si", "Si", "Si", "Si", "Si", "Si", "Si", "C", "C", "C", "C", "C", "C", "C", "Si", "Si", "Si", "Si", "Si", "Si", "Si", "C", "C", "C", "C", "C", "C", "C", "Si", "Si", "Si", "Si", "Si", "Si", "Si", "C", "C", "C", "C", "C", "C", "C", "Si", "Si", "Si", "Si", "Si", "Si", "Si", "C", "C", "C", "C", "C", "C", "C", "Si", "Si", "Si", "Si", "Si", "Si", "Si", "C", "C", "C", "C", "C", "C", "C", "Si", "Si", "Si", "Si", "Si", "Si", "Si", "C", "C", "C", "C", "C", "C", "C", "Si", "Si", "Si", "Si", "Si", "Si", "Si", "C", "C", "C", "C", "C", "C", "C", "Si", "Si", "Si", "Si", "Si", "Si", "Si", "Pd", "Pd", "Pd", "Pd", "Sb", "Sb", "Sb", "Sb", "Pd", "Pd", "Pd", "Pd", "Sb", "Sb", "Sb", "Sb", "Pd", "Pd", "Pd", "Pd", "Sb", "Sb", "Sb", "Sb"], "cartesian_positions_angstrom": [[-2.108, 6.076, -15.17], [-5.467, 3.241, -15.146], [-1.454, 1.94, -14.927], [3.152, 4.953, -14.471], [0.425, 1.688, -12.99], [-3.399, 2.074, -12.985], [1.078, 4.636, -12.875], [-1.587, 4.261, -12.892], [-0.061, 7.128, -12.853], [-4.557, 4.529, -12.842], [-2.801, 6.624, -12.768], [-4.608, 4.451, -10.46], [-1.54, 4.419, -10.474], [-0.004, 7.103, -10.453], [0.029, 1.783, -10.379], [-3.09, 1.78, -10.373], [1.534, 4.458, -10.347], [4.627, 4.432, -10.286], [-1.53, 0.898, -9.78], [-6.139, 3.55, -9.774], [-3.077, 3.556, -9.772], [-0.001, 3.553, -9.757], [1.533, 6.228, -9.744], [-1.523, 6.197, -9.748], [3.072, 3.553, -9.756], [-6.144, 3.55, -7.887], [-3.076, 3.558, -7.885], [-0.002, 3.551, -7.872], [1.538, 6.225, -7.866], [-1.526, 6.207, -7.871], [-1.534, 0.893, -7.868], [3.075, 3.547, -7.864], [-1.533, 7.992, -7.252], [3.08, 5.33, -7.246], [-1.54, 2.666, -7.245], [1.537, 2.661, -7.244], [-4.611, 2.669, -7.241], [0.007, 5.325, -7.236], [-3.074, 5.328, -7.243], [-4.613, 2.666, -5.353], [-3.075, 5.328, -5.352], [-1.538, 2.664, -5.352], [0.003, 5.328, -5.349], [0.003, -0.0, -5.356], [1.539, 2.662, -5.353], [3.079, 5.329, -5.353], [-6.152, 3.552, -4.717], [3.078, 3.553, -4.718], [-3.075, 3.552, -4.716], [-1.537, 6.217, -4.718], [-1.536, 0.888, -4.718], [0.001, 3.551, -4.716], [1.541, 6.218, -4.717], [-6.153, 3.553, -2.831], [3.077, 3.553, -2.831], [-3.077, 3.553, -2.831], [-1.538, 6.217, -2.831], [-1.538, 0.888, -2.831], [0.0, 3.553, -2.831], [1.538, 6.217, -2.831], [0.0, 1.776, -2.204], [1.538, 4.441, -2.204], [-4.615, 4.441, -2.204], [4.615, 4.441, -2.204], [-3.077, 1.776, -2.204], [-1.538, 4.441, -2.204], [0.0, 7.105, -2.204], [0.0, 1.776, -0.317], [1.538, 4.441, -0.317], [-4.615, 4.441, -0.317], [4.615, 4.441, -0.317], [-3.077, 1.776, -0.317], [-1.538, 4.441, -0.317], [0.0, 7.105, -0.317], [-4.615, 2.664, 0.307], [-3.077, 5.329, 0.307], [-1.538, 2.664, 0.307], [0.0, 5.329, 0.307], [0.0, 0.0, 0.307], [1.538, 2.664, 0.307], [3.077, 5.329, 0.307], [-4.615, 2.664, 2.2], [-3.077, 5.329, 2.2], [-1.538, 2.664, 2.2], [0.0, 5.329, 2.2], [0.0, 0.0, 2.2], [1.538, 2.664, 2.2], [3.077, 5.329, 2.2], [0.0, 1.776, 2.831], [1.538, 4.441, 2.831], [-4.615, 4.441, 2.831], [4.615, 4.441, 2.831], [-3.077, 1.776, 2.831], [-1.538, 4.441, 2.831], [0.0, 7.105, 2.831], [0.007, 1.771, 4.722], [1.54, 4.443, 4.702], [-4.61, 4.43, 4.727], [4.619, 4.451, 4.721], [-3.066, 1.786, 4.726], [-1.549, 4.446, 4.727], [-0.007, 7.106, 4.722], [-6.146, 3.542, 5.374], [3.083, 3.549, 5.303], [-3.075, 3.554, 5.396], [-1.55, 6.222, 5.372], [-1.528, 0.9, 5.372], [-0.005, 3.553, 5.305], [1.542, 6.226, 5.305], [1.541, 6.222, 7.169], [3.082, 3.553, 7.166], [-0.001, 3.553, 7.169], [-1.536, 0.912, 7.284], [-6.133, 3.544, 7.289], [-1.556, 6.212, 7.285], [-3.074, 3.554, 7.324], [3.067, 5.316, 7.769], [0.018, 5.329, 7.77], [1.536, 2.685, 7.77], [0.0, 0.005, 7.92], [-3.116, 5.346, 7.934], [-4.604, 2.62, 7.941], [-1.501, 2.695, 7.939], [2.769, 5.32, 9.62], [1.714, 2.959, 9.616], [0.15, 5.062, 9.617], [-7.702, 2.682, 9.786], [-3.605, 5.388, 9.817], [-1.212, 3.094, 9.826], [-4.396, 2.155, 9.823], [4.398, 4.692, 11.161], [-0.121, 6.796, 11.148], [0.38, 1.864, 11.17], [-3.075, 3.539, 11.228], [1.542, 4.323, 12.646], [-1.717, 1.682, 12.874], [-5.373, 3.292, 12.885], [-2.132, 5.65, 12.859], [3.785, 4.651, 14.04], [0.626, 2.291, 14.132], [0.169, 6.177, 14.016], [-3.086, 3.594, 14.224], [2.962, 2.635, 15.664], [-0.758, 3.994, 15.66], [-0.063, -0.02, 15.516], [-3.833, 1.268, 15.51], [0.737, 2.137, 17.167], [-3.152, 3.398, 16.972], [3.765, 4.961, 16.993], [-0.004, 6.286, 16.891], [-5.362, 3.075, 18.579], [-1.51, 1.718, 18.588], [-2.344, 5.792, 18.27], [1.506, 4.424, 18.415]]}}], "notes_on_the_results": {"notes": ["the search could add or remove atoms at the chemical potentials given, as if from a reservoir, and the interface energy includes what that gained; had the two crystals been their only source, with pure elements left over, the same cells would give 1.87 J/m², or less if those elements reacted in turn"]}, "run_times": ["structure search with the learned potential PET-MAD (154 atoms): 1,347 s on 16 vCPUs (AMD EPYC).", "r²SCAN relaxation in our DFT code (154 atoms): 103 s on 16 vCPUs (AMD EPYC).", "r²SCAN single point in our DFT code (154 atoms): 317 s on 16 vCPUs (AMD EPYC)."]}